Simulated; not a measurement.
{"material": "amorphous Ge₁₄Si₆Te₆₁Se₁₉", "family": "selector and phase-change alloys", "design": {"base": "Te", "second": "Si", "second_percent": 6, "third": "Se", "third_percent": 19, "fourth": "Ge", "fourth_percent": 14}, "nominal_atomic_percent": {"Ge": 14.0, "Se": 19.0, "Si": 6.0, "Te": 61.0}, "method": "One cell of this glass, which learned potentials quenched from the melt and DFT then relaxed. One cell's values scatter about the glass's. The melts were cooled under a load, which was chosen to bring six trial glasses near their measured densities. So fast a quench leaves more disorder than a real glass has, and the composition may really crystallise or unmix. VASP then calculated the cells in r²SCAN+rVV10 at one k-point, without spin. A cell counts as relaxed if no force is over 0.15 eV/Å. A learned potential proposes how the ions follow a strain or a field, and directions in which it slides are pinned. That can leave one cell's modulus a fifth too high. The moduli are Voigt's averages, an upper bound. Neighbours are counted within 0.4 Å of the sum of their covalent radii but not across four-membered rings, and their means are over the atoms. The mean bond length averages each kind of bond's median. The formation energy is from the elements' crystals and molecules, whose runs had their own cutoff and k-meshes, with no correction. The electrons' responses are plain r²SCAN's. The spectrum is of independent electrons on a finer mesh, with the empty bands raised by HSE06's shift. Tauc's line is fitted where α is 100,000 to 400,000 per cm. The index is at 1550 nm, from that spectrum alone. The index leaves out the defects' absorption, below the Tauc gap or under 0.25 eV in r²SCAN. A nearly gapless cell's index can be a fifth from the others'.", "check_against_measurements": {"summary": "Against measurements on chalcogenide films and glasses, this method's mean error, and its root-mean-square error in a change, were: density 3% low and 4% (32 cases, and 1 with no value); Young's modulus 14% low and 20% (32 cases); index 7% high and 11% (18 cases); dielectric constant κ 4% high and 24% (8 cases, and 2 with no value); Tauc gap 22% low and 29% (27 cases). Over amorphous materials of all sorts, they were 1% high and 2% for 50 bond lengths, and 1% high and 13% for 53 coordination numbers. Between like materials the Tauc gap did no better than predicting no change. There were too few cases to judge dielectric constant κ. No formation energy or thermal conductivity was compared.", "properties": {"density": {"bar": "met", "least_change_taken_as_resolved": "10%"}, "Young's modulus": {"bar": "missed, with an error in a change of 20%, against a bar of 13% and 44% for predicting no change", "least_change_taken_as_resolved": "22%"}, "refractive index": {"bar": "missed, with an error in a change of 11%, against a bar of 3.5% and 22% for predicting no change", "least_change_taken_as_resolved": "13%"}, "mean bond length": {"bar": "missed, with an error in a change of 2.7% among films, against a bar of 2% and 22% for predicting no change", "least_change_taken_as_resolved": "4%"}, "mean coordination number": {"bar": "missed, with an error in a change of 13% (15% among films), against a bar of 10% and 69% for predicting no change", "least_change_taken_as_resolved": "17%"}}, "failed": {"Tauc gap, between like materials": "an error in a change of 29%, against a bar of 9% and 24% for predicting no change"}}, "atoms_in_the_cell": {"Ge": 14, "Se": 19, "Si": 6, "Te": 61}, "density_g_per_cm3": 5.027, "youngs_modulus_gpa": 15.735, "mean_coordination": 2.5, "mean_bond_length_angstrom": 2.602, "formation_energy_ev_per_atom": -0.027, "bulk_modulus_gpa": 13.351, "shear_modulus_gpa": 6.035, "failures": [], "structure_from_the_learned_potential": {"cubic_cell_side_angstrom": 15.023, "positions_angstrom": {"Ge": [[2.874, 12.052, 1.736], [2.651, 2.469, 10.434], [14.59, 13.904, 1.463], [7.835, 11.288, 11.319], [2.766, 12.744, 13.167], [0.231, 5.625, 10.441], [12.857, 8.241, 4.274], [7.953, 6.989, 8.622], [11.964, 4.433, 11.262], [11.752, 11.149, 2.206], [11.497, 1.023, 12.133], [4.557, 10.175, 4.939], [5.575, 6.985, 6.068], [1.598, 9.028, 11.49]], "Se": [[9.813, 4.626, 12.233], [6.762, 7.339, 0.586], [9.547, 12.977, 13.874], [3.993, 8.622, 6.716], [12.732, 13.989, 12.06], [4.893, 6.51, 3.802], [7.727, 7.944, 6.448], [11.856, 4.534, 0.39], [13.264, 2.616, 12.024], [12.501, 5.875, 4.194], [13.312, 6.369, 11.659], [8.185, 3.998, 0.237], [9.951, 11.921, 10.326], [8.591, 6.231, 3.374], [1.175, 6.543, 5.168], [8.166, 9.593, 13.029], [10.648, 8.93, 4.776], [10.405, 1.338, 14.268], [9.648, 10.126, 1.386]], "Si": [[6.706, 7.472, 2.878], [11.091, 12.419, 12.238], [9.756, 10.697, 14.223], [8.628, 6.094, 1.083], [10.18, 3.61, 14.222], [14.715, 5.344, 4.008]], "Te": [[1.126, 0.358, 10.603], [7.34, 14.084, 8.561], [14.685, 4.01, 8.48], [13.687, 9.407, 2.072], [12.105, 10.389, 13.374], [10.074, 7.9, 9.773], [0.689, 11.865, 0.295], [5.196, 12.211, 6.405], [9.723, 1.161, 10.305], [1.31, 11.662, 6.826], [14.02, 13.023, 7.746], [11.448, 0.362, 8.125], [4.001, 9.627, 12.316], [2.509, 10.023, 3.339], [6.282, 10.355, 9.453], [11.302, 4.136, 8.724], [0.324, 14.018, 3.956], [2.699, 2.675, 2.114], [2.354, 0.45, 13.785], [11.09, 11.475, 4.701], [5.369, 3.007, 1.526], [5.453, 4.637, 7.177], [14.948, 5.776, 1.494], [7.95, 14.633, 1.669], [8.027, 4.381, 8.279], [2.449, 3.893, 8.194], [4.828, 12.164, 15.001], [2.885, 8.907, 14.806], [12.648, 10.404, 7.537], [10.891, 6.944, 0.355], [5.472, 0.132, 0.617], [6.007, 7.644, 10.231], [2.612, 5.419, 1.291], [1.691, 4.187, 12.29], [12.042, 13.525, 1.194], [14.787, 2.833, 4.502], [6.919, 13.424, 4.023], [4.412, 13.68, 11.018], [5.903, 0.951, 4.899], [5.75, 1.241, 7.8], [11.521, 1.886, 3.758], [0.474, 0.566, 7.857], [2.577, 2.93, 4.943], [12.291, 14.637, 5.2], [6.823, 9.905, 3.6], [2.93, 14.3, 3.049], [9.342, 14.128, 6.698], [9.845, 3.094, 5.626], [7.578, 3.014, 4.032], [5.965, 4.58, 11.173], [11.755, 6.764, 7.95], [0.591, 7.799, 13.599], [2.843, 13.968, 7.081], [1.623, 7.534, 9.385], [0.422, 11.295, 10.99], [14.94, 1.004, 14.996], [14.593, 8.543, 6.234], [13.21, 9.873, 10.182], [4.195, 5.139, 13.159], [6.822, 13.461, 12.407], [5.15, 1.737, 10.972]]}}, "structure_relaxed_by_dft": {"cubic_cell_side_angstrom": 15.122, "positions_angstrom": {"Ge": [[2.838, 12.209, 1.773], [2.613, 2.333, 10.735], [14.66, 13.936, 1.61], [7.995, 11.45, 11.405], [2.825, 12.652, 13.244], [0.195, 5.585, 10.636], [12.906, 8.308, 4.379], [7.939, 7.164, 8.593], [12.002, 4.417, 11.306], [11.753, 11.219, 2.3], [11.585, 0.997, 12.103], [4.611, 10.247, 4.844], [5.678, 7.122, 5.889], [1.465, 9.122, 11.679]], "Se": [[9.831, 4.588, 12.268], [7.033, 7.317, 0.453], [9.665, 13.042, 13.978], [3.963, 8.617, 6.511], [12.864, 14.095, 12.138], [5.045, 6.596, 3.609], [7.776, 8.126, 6.396], [12.073, 4.474, 0.146], [13.345, 2.595, 12.022], [12.521, 5.937, 4.245], [13.35, 6.346, 11.782], [8.459, 3.87, 0.457], [10.088, 12.122, 10.383], [8.763, 6.343, 3.346], [1.134, 6.653, 5.061], [8.28, 9.703, 13.056], [10.683, 8.97, 4.885], [10.497, 1.283, 14.237], [9.757, 10.103, 1.335]], "Si": [[6.893, 7.55, 2.735], [11.213, 12.536, 12.318], [9.891, 10.754, 14.296], [8.852, 6.051, 1.08], [10.283, 3.556, 14.238], [14.725, 5.384, 4.041]], "Te": [[1.103, 0.228, 10.769], [7.31, 14.225, 8.519], [14.899, 3.982, 8.605], [13.743, 9.541, 2.227], [12.24, 10.492, 13.431], [10.051, 7.969, 9.828], [0.653, 11.956, 0.339], [5.41, 12.177, 6.411], [9.868, 1.247, 10.243], [1.624, 11.598, 7.113], [14.389, 13.033, 7.763], [11.554, 0.366, 8.023], [3.894, 9.807, 12.417], [2.492, 10.151, 3.322], [6.503, 10.534, 9.462], [11.385, 4.25, 8.758], [0.366, 14.021, 4.091], [2.656, 2.789, 2.092], [2.258, 0.33, 13.869], [10.944, 11.545, 4.757], [5.332, 2.891, 1.449], [5.428, 4.831, 7.026], [14.967, 5.643, 1.517], [7.924, 14.818, 1.649], [7.915, 4.556, 8.242], [2.53, 3.842, 8.585], [4.803, 12.171, 0.044], [2.959, 9.051, 14.994], [12.8, 10.564, 7.547], [11.099, 6.86, 0.229], [5.38, 0.08, 0.584], [6.036, 7.919, 10.238], [2.558, 5.547, 1.327], [1.583, 4.086, 12.535], [12.11, 13.563, 1.237], [14.834, 2.874, 4.664], [6.946, 13.683, 4.028], [4.47, 13.821, 11.28], [5.815, 1.006, 5.001], [5.703, 1.307, 7.945], [11.594, 1.966, 3.855], [0.767, 0.467, 7.948], [2.513, 3.067, 4.908], [12.175, 14.635, 5.085], [6.868, 9.963, 3.478], [2.915, 14.461, 3.082], [9.36, 14.358, 6.657], [9.81, 3.121, 5.669], [7.577, 2.991, 4.082], [5.605, 4.666, 11.047], [11.916, 6.9, 8.11], [0.625, 7.895, 13.856], [3.102, 13.966, 7.243], [1.669, 7.486, 9.685], [0.207, 11.331, 11.091], [15.062, 0.962, 0.146], [14.668, 8.53, 6.308], [13.205, 9.839, 10.206], [4.043, 5.216, 13.218], [6.943, 13.55, 12.59], [5.197, 1.79, 11.178]]}}, "run_times": ["melt and quench on a learned NEP in LAMMPS, and an anneal on PET-MAD-S 1.6, 6 runs (100 atoms): 880 to 947 s each on 4 vCPUs (AMD EPYC).", "r²SCAN+rVV10 relaxation in VASP, 6 runs (100 atoms): 1,023 to 2,242 s each on 16 vCPUs (AMD EPYC, Intel Xeon).", "r²SCAN response to a field in VASP, with no result, 3 runs: 132 to 11,059 s each on 16 vCPUs (AMD EPYC, Intel Xeon).", "r²SCAN+rVV10 elastic constants in VASP, 6 runs (100 atoms): 1,090 to 1,569 s each on 16 vCPUs (AMD EPYC, Intel Xeon).", "HSE06 levels in VASP, 4 runs (100 atoms): 172 to 568 s each on 16 vCPUs (AMD EPYC).", "r²SCAN optical spectrum in VASP, 4 runs (100 atoms): 577 to 872 s each on 16 vCPUs (AMD EPYC, Intel Xeon).", "r²SCAN response to a field in VASP (100 atoms): 2,396 s on 16 vCPUs (Intel Xeon).", "r²SCAN+rVV10 force constants in VASP (100 atoms): 777 s on 16 vCPUs (AMD EPYC)."]}